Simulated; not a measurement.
{"series": "The ions of MoOₙClBr, in the gas", "what_changes": "the number of O ligands, n", "about": "These values are gathered from the members' own records, and the series may have further members that aren't given here. A pair of members is compared in the methods that have both. The methods disagree on it if two put it in opposite orders, each by more than any stated margin, and it's otherwise too close to tell if one is within that margin. Signs are counted likewise. A percentage is null where the mean size is within the margin. Agreement between methods doesn't show that they're right.", "quantities": [{"quantity": "the vertical ionisation energy, in eV", "methods_and_checks": ["Single points in PySCF, in a triple-zeta basis with diffuse functions (quadruple zeta for CCSD(T)), on ωB97X-D3(BJ) structures, with a shared spin–orbit shift and, unless the value is vertical, zero-point energy. A member may never have been made. The check that follows covers only the members that are marked as within it. On 24 measured vertical ionisation energies of transition metals' compounds (d⁰ and d¹⁰ halides and oxides, metallocenes and two carbonyls), ωB97M-V is off by a mean of 0.22 eV (2.3%), which passes the limit of 5% that was set beforehand, as do its trends."], "members": [{"member": "MoClBr", "ωB97M-V": 8.8, "PBE0-D3(BJ)": 8.69, "r²SCAN-D4": 8.53, "B2GP-PLYP-D3(BJ)": 8.59, "CCSD(T)": 8.65}, {"member": "MoOClBr", "ωB97M-V": 9.53, "PBE0-D3(BJ)": 9.36, "r²SCAN-D4": 9.06, "B2GP-PLYP-D3(BJ)": 9.11, "CCSD(T)": 9.24}, {"member": "MoO2ClBr", "ωB97M-V": 11.45, "PBE0-D3(BJ)": 11.36, "r²SCAN-D4": 11.18, "B2GP-PLYP-D3(BJ)": 11.39, "CCSD(T)": 11.42}], "agreement": {"margin": 0.05, "all methods": {"on_each_member's_sign": {"agree": 3, "disagree": 0}, "on_each_pair's_order": {"agree": 3, "disagree": 0}}, "PBE0-D3(BJ) against ωB97M-V": {"on_each_member's_sign": {"agree": 3, "disagree": 0}, "on_each_pair's_order": {"agree": 3, "disagree": 0}, "mean_difference": -0.123, "mean_absolute_difference_as_percent_of_the_mean_size": 1.2, "mean_absolute_difference_in_changes_between_members_as_percent_of_their_mean_size": 3.0}, "r²SCAN-D4 against ωB97M-V": {"on_each_member's_sign": {"agree": 3, "disagree": 0}, "on_each_pair's_order": {"agree": 3, "disagree": 0}, "mean_difference": -0.337, "mean_absolute_difference_as_percent_of_the_mean_size": 3.4, "mean_absolute_difference_in_changes_between_members_as_percent_of_their_mean_size": 7.5}, "B2GP-PLYP-D3(BJ) against ωB97M-V": {"on_each_member's_sign": {"agree": 3, "disagree": 0}, "on_each_pair's_order": {"agree": 3, "disagree": 0}, "mean_difference": -0.23, "mean_absolute_difference_as_percent_of_the_mean_size": 2.3, "mean_absolute_difference_in_changes_between_members_as_percent_of_their_mean_size": 13.6}, "CCSD(T) against ωB97M-V": {"on_each_member's_sign": {"agree": 3, "disagree": 0}, "on_each_pair's_order": {"agree": 3, "disagree": 0}, "mean_difference": -0.157, "mean_absolute_difference_as_percent_of_the_mean_size": 1.6, "mean_absolute_difference_in_changes_between_members_as_percent_of_their_mean_size": 9.8}}}, {"quantity": "the adiabatic ionisation energy, in eV", "methods_and_checks": ["Single points in PySCF, in a triple-zeta basis with diffuse functions (quadruple zeta for CCSD(T)), on ωB97X-D3(BJ) structures, with a shared spin–orbit shift and, unless the value is vertical, zero-point energy. A member may never have been made. Each ion has the lowest form that any start reached. Other isomers weren't searched for, and may lie lower. The check that follows covers only the members that are marked as within it. On 23 measured adiabatic ionisation energies of transition metals' compounds (small oxides, carbonyls, Cp compounds and three monofluorides), ωB97M-V is off by a mean of 0.22 eV (2.9%), which passes the limit of 5% that was set beforehand, as do its trends."], "members": [{"member": "MoClBr", "ωB97M-V": 8.61, "PBE0-D3(BJ)": 8.53, "r²SCAN-D4": 8.41, "B2GP-PLYP-D3(BJ)": 8.43, "CCSD(T)": 8.52}, {"member": "MoOClBr", "ωB97M-V": 9.24, "PBE0-D3(BJ)": 9.08, "r²SCAN-D4": 8.84, "B2GP-PLYP-D3(BJ)": 8.86, "CCSD(T)": 9.07}, {"member": "MoO2ClBr", "ωB97M-V": 11.12, "PBE0-D3(BJ)": 11.16, "r²SCAN-D4": 11.13, "B2GP-PLYP-D3(BJ)": 11.11, "CCSD(T)": 11.13}], "agreement": {"margin": 0.05, "all methods": {"on_each_member's_sign": {"agree": 3, "disagree": 0}, "on_each_pair's_order": {"agree": 3, "disagree": 0}}, "PBE0-D3(BJ) against ωB97M-V": {"on_each_member's_sign": {"agree": 3, "disagree": 0}, "on_each_pair's_order": {"agree": 3, "disagree": 0}, "mean_difference": -0.0667, "mean_absolute_difference_as_percent_of_the_mean_size": 1.0, "mean_absolute_difference_in_changes_between_members_as_percent_of_their_mean_size": 8.0}, "r²SCAN-D4 against ωB97M-V": {"on_each_member's_sign": {"agree": 3, "disagree": 0}, "on_each_pair's_order": {"agree": 3, "disagree": 0}, "mean_difference": -0.197, "mean_absolute_difference_as_percent_of_the_mean_size": 2.1, "mean_absolute_difference_in_changes_between_members_as_percent_of_their_mean_size": 16.3}, "B2GP-PLYP-D3(BJ) against ωB97M-V": {"on_each_member's_sign": {"agree": 3, "disagree": 0}, "on_each_pair's_order": {"agree": 3, "disagree": 0}, "mean_difference": -0.19, "mean_absolute_difference_as_percent_of_the_mean_size": 2.0, "mean_absolute_difference_in_changes_between_members_as_percent_of_their_mean_size": 14.7}, "CCSD(T) against ωB97M-V": {"on_each_member's_sign": {"agree": 3, "disagree": 0}, "on_each_pair's_order": {"agree": 3, "disagree": 0}, "mean_difference": -0.0833, "mean_absolute_difference_as_percent_of_the_mean_size": 0.9, "mean_absolute_difference_in_changes_between_members_as_percent_of_their_mean_size": 7.2}}}, {"quantity": "the adiabatic electron affinity, in eV", "methods_and_checks": ["Single points in PySCF, in a triple-zeta basis with diffuse functions (quadruple zeta for CCSD(T)), on ωB97X-D3(BJ) structures, with a shared spin–orbit shift and, unless the value is vertical, zero-point energy. A member may never have been made. Each ion has the lowest form that any start reached. Other isomers weren't searched for, and may lie lower. The check that follows covers only the members that are marked as within it. On 36 measured adiabatic electron affinities of transition metals' compounds (mostly oxides and carbonyls, with only two halides), ωB97M-V is off by a mean of 0.20 eV (9.8%), which passes the limit of 12% that was set beforehand, as do its trends."], "members": [{"member": "MoClBr", "ωB97M-V": 2.47, "PBE0-D3(BJ)": 2.49, "r²SCAN-D4": 2.44, "B2GP-PLYP-D3(BJ)": 2.46, "CCSD(T)": 2.57}, {"member": "MoOClBr", "ωB97M-V": 2.25, "PBE0-D3(BJ)": 2.0, "r²SCAN-D4": 1.93, "B2GP-PLYP-D3(BJ)": 2.1, "CCSD(T)": 2.19}, {"member": "MoO2ClBr", "ωB97M-V": 2.84, "PBE0-D3(BJ)": 2.64, "r²SCAN-D4": 2.45, "B2GP-PLYP-D3(BJ)": 2.41, "CCSD(T)": 2.63}], "agreement": {"margin": 0.05, "all methods": {"on_each_member's_sign": {"agree": 3, "disagree": 0}, "on_each_pair's_order": {"agree": 2, "disagree": 0, "too_close_to_tell": 1}}, "PBE0-D3(BJ) against ωB97M-V": {"on_each_member's_sign": {"agree": 3, "disagree": 0}, "on_each_pair's_order": {"agree": 3, "disagree": 0}, "mean_difference": -0.143, "mean_absolute_difference_as_percent_of_the_mean_size": 6.2, "mean_absolute_difference_in_changes_between_members_as_percent_of_their_mean_size": 45.8}, "r²SCAN-D4 against ωB97M-V": {"on_each_member's_sign": {"agree": 3, "disagree": 0}, "on_each_pair's_order": {"agree": 2, "disagree": 0, "too_close_to_tell": 1}, "mean_difference": -0.247, "mean_absolute_difference_as_percent_of_the_mean_size": 9.8, "mean_absolute_difference_in_changes_between_members_as_percent_of_their_mean_size": 61.0}, "B2GP-PLYP-D3(BJ) against ωB97M-V": {"on_each_member's_sign": {"agree": 3, "disagree": 0}, "on_each_pair's_order": {"agree": 2, "disagree": 0, "too_close_to_tell": 1}, "mean_difference": -0.197, "mean_absolute_difference_as_percent_of_the_mean_size": 7.8, "mean_absolute_difference_in_changes_between_members_as_percent_of_their_mean_size": 71.2}, "CCSD(T) against ωB97M-V": {"on_each_member's_sign": {"agree": 3, "disagree": 0}, "on_each_pair's_order": {"agree": 3, "disagree": 0}, "mean_difference": -0.0567, "mean_absolute_difference_as_percent_of_the_mean_size": 4.9, "mean_absolute_difference_in_changes_between_members_as_percent_of_their_mean_size": 52.5}}}, {"quantity": "the peak of the total cross section for ionisation by electrons, in Å²", "methods_and_checks": ["The binary-encounter-Bethe (BEB) model, on PySCF's Hartree–Fock orbitals with its threshold moved to DFT's ionisation energy, or on G₀W₀'s levels from ωB97X-D3(BJ). Both have core potentials beyond Ne. On 1 measured peak cross section of a transition metal's compound, BEB on Hartree–Fock's levels is off by 0.30 Å² (2.0%), but that is too few to judge."], "members": [{"member": "MoClBr", "BEB on Hartree–Fock's levels": 11.9, "BEB on G₀W₀'s levels": 13.7}, {"member": "MoOClBr", "BEB on Hartree–Fock's levels": 11.8, "BEB on G₀W₀'s levels": 13.6}, {"member": "MoO2ClBr", "BEB on Hartree–Fock's levels": 12.2, "BEB on G₀W₀'s levels": 14.0}], "agreement": {"BEB on G₀W₀'s levels against BEB on Hartree–Fock's levels": {"on_each_member's_sign": {"agree": 3, "disagree": 0}, "on_each_pair's_order": {"agree": 3, "disagree": 0}, "mean_difference": 1.8, "mean_absolute_difference_as_percent_of_the_mean_size": 15.0, "mean_absolute_difference_in_changes_between_members_as_percent_of_their_mean_size": 0.0}}}, {"quantity": "the mean static electronic polarisability, in Å³", "methods_and_checks": ["ωB97M-V without its VV10 term, in PySCF, with all electrons in x2c-TZVPPall and diffuse functions. The polarisability is the electronic part alone, from the dipole in small static fields. The check that follows covers only the members that are marked as within it. On 16 measured polarisabilities (of hydrides, halides, three metallocenes and OsO4), ωB97M-V is off by a mean of 0.31 Å³ (3.6%), which passes the limit of 6% that was set beforehand, as do its trends."], "members": [{"member": "MoClBr", "ωB97M-V": 11.9}, {"member": "MoOClBr", "ωB97M-V": 11.5}, {"member": "MoO2ClBr", "ωB97M-V": 11.8}]}]}